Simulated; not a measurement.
{"formula": "Ta2AuAl", "space_group": "I4/mmm", "property": "surface energy and work function", "of": {"face": "(0 0 1)", "terminations": ["AuAl, with 2 Ta at 2.19 Å beneath it as cut", "2 Ta, with AuAl at 2.19 Å beneath it as cut"]}, "method": {"name": "r²SCAN on a slab", "program": "dft", "known_error": "In our r²SCAN tests, work functions were 0.2 eV too low on average and up to 0.7 (37 faces of 16 crystals), and five elements' mean surface energies within 21% of measurement; compounds' are untested."}, "notes": ["The surface stress is rough: in our test on one face of a metal, it went from 0.8 to 1.9 N/m with the mesh and the thickness.", "The cut breaks 26.1 Ta–Al (2.94 Å) and 26.1 Ta–Au (2.94 Å) bonds per nm², for the two new faces together.", "The slab's two sides differ, so its energy and stress are their means, and any pair of numbers is in the order of the terminations.", "The slab is bare and stoichiometric. A learned potential (PET-OMat) chose its cut and starting positions, from which r²SCAN relaxed it, with its middle held. A reconstruction may have been missed, and no other thickness was tried.", "The values leave out spin–orbit coupling."], "structure": {"cell": {"a": 3.911, "c": 8.764}, "sites": [["Ta", "4d", 0, 0.5, 0.25], ["Au", "2a", 0, 0, 0], ["Al", "2b", 0, 0, 0.5]], "relaxed_in": "r²SCAN", "starting_structure": "a calculated one from the Alexandria database", "slab": {"atoms": 16, "thickness_A": 17.5, "surface_cell": {"a": 3.91, "b": 3.91, "gamma": 90.0}}}, "values": {"mean_surface_energy_J_per_m2": 2.46, "work_function_eV": [4.6, 5.17], "mean_tensile_surface_stress_averaged_over_directions_N_per_m": 2.3, "outer_atoms_move_out_from_slab_middle_A": [{"Au": -0.09, "Al": -0.09}, {"Ta": -0.03}]}, "ground_state": {"method": "r²SCAN", "program": "dft", "energy_above_hull_meV_per_atom": 37, "magnetic_order": "none"}, "notes_on_the_results": {"notes": ["The remaining notes are on the crystal's structure and ground state.", "The crystal's relaxation began in space group Immm with 4 atoms in the primitive cell, and ended within 0.03 Å of the higher symmetry of space group I4/mmm."]}, "run_times": {"this_property": ["The learned potential PET-OMat, first guess at the structure, which DFT may not use (4 atoms): 9 s on 4 vCPUs (AMD EPYC).", "The learned potential PET-OMat, screening and relaxations of candidate slabs, 3 runs (at most 112 atoms): from 21 s (1 face) to 2.2 min (13 faces) on 16 vCPUs (AMD EPYC), summing to 3.1 min.", "r²SCAN relaxation in a fixed cell, 5 runs (cell with vacuum): from 18 s (16 atoms, 100 k-points, 5 steps) to 68 s (32 atoms, 35 k-points, 5 steps) on 16 vCPUs, summing to 3.4 min.", "r²SCAN single point, 5 runs: from 30 s (28 atoms, 110 k-points, cell with vacuum) to 78 s (32 atoms, 88 k-points, cell with vacuum) on 16 vCPUs, summing to 4.3 min.", "r²SCAN single point, 4 runs: from 47 s (4 atoms, 2,940 k-points) to 2.4 min (16 atoms, 196 k-points, cell with vacuum) on 4 vCPUs (Intel Xeon), summing to 5.6 min.", "Together these used 3.3 vCPU-hours.", "These runs were for 5 cuts of its faces together."]}}